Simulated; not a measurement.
{"material": "amorphous SiO₂/largely crystalline HfO₂ with an oxide layer of 75% Ti and 25% Ga", "family": "dipole layers between amorphous silica and largely crystalline hafnia", "design": {"dopant": "Ga", "codopant": "Ti", "share": 75}, "added_cations_1e14_per_cm2": {"Ga": 1.81, "Ti": 5.44}, "method": "Learned potentials made this structure. NEP89 quenched the two films, and PET-MAD relaxed them, and then, with every mass set to 25 u, melted the middle of the stack at 5000 K, held it at 3200 K for 4.5 ps, cooled it to 1400 K in 9 ps and then to 100 K, and relaxed it. r²SCAN at 500 eV (PAW, Γ point, dipole correction) then relaxed it for up to 12 steps, towards 0.12 eV/Å. Atoms tagged 0 stayed where the potentials put them, and those tagged 2 moved as one body. The undoped stacks' and crystalline oxides' values were calculated beforehand in the DFT code, with the same PAW files. A threshold shift is the vacuum step of a blank, which is the same stack with a layer of HfO₂, less this stack's.", "check_against_measurements": "This method missed its check: for six elements, differences between mean shifts were 0.32 V off, where 0.25 was allowed and predicting no change gives 0.44. That supports a large change's direction, and not its size. The other quantities are unchecked. No measured shift was compared for Ga. Measured with Ti alone, in other stacks: about +0.25 V for 1 nm of its oxide (Maeng et al., Applied Physics Letters 96, 082905, 2010).", "limits": "There is no silicon channel, gate metal or fixed charge, and the layer was put at the interface by hand. The potentials have no explicit long-range electrostatics. PET-MAD's energies favour large dipoles more than r²SCAN's do, so it probably exaggerates differences between layers. The slab's free faces can set its gap. The melt's height is fixed by an assumed volume for each oxide, which the added thickness mostly repeats.", "note": "This is one small glass. Its step scatters from glass to glass by 0.6 to 1.2 V, depending on the layer, so only the mean of many is a prediction. A state's shares are as the DFT code divides it among the atoms, and another division would give other shares.", "zero_of_the_shifts": "The blank only adds HfO₂ to HfO₂, which should shift nothing, yet its vacuum step lies 0.26 ± 0.05 V from that of the stack with no layer, for an unknown cause. So the zero of these shifts is unsure by about that much, and those from the blank were mostly more negative than the measured ones.", "threshold_shift_of_all_cells_V": {"mean": 0.003, "standard_error": 0.065, "cells": 126, "mean_from_the_stack_with_no_layer": 0.259}, "r2SCAN": {"vacuum_step_hafnia_less_silica_eV": 0.19, "slab_gap_eV": 2.172, "highest_filled_state_shares": {"O": 0.95, "Si": 0.0, "Hf": 0.05, "Ti": 0.0, "Ga": 0.0}, "lowest_empty_state_shares": {"O": 0.2, "Si": 0.01, "Hf": 0.02, "Ti": 0.78, "Ga": 0.0}, "threshold_shift_V": -1.165, "largest_force_left_eV_per_angstrom": 0.186, "dopants": {"Ga": {"effective_coordination_number": 3.97, "oxygen_bond_angstrom": 1.874, "share_of_its_oxygens_on_Si": 0.0, "share_of_its_oxygens_on_Hf": 1.0}, "Ti": {"effective_coordination_number": 4.48, "oxygen_bond_angstrom": 1.873, "share_of_its_oxygens_on_Si": 0.32, "share_of_its_oxygens_on_Hf": 0.55}}, "Si_O_Si_bridges": 43, "oxygens_on_one_Si": 9, "O_O_bonds": 0}, "structure_from_the_learned_potentials": {"cell_angstrom": [10.5, 10.5, 29.0], "elements": "O O O O O O Si O Si Si Si O O O O O Si Si Si O O O O O O Si Si Si O O O Si O O O O Si O O O O Si O O O O Si Si O O Si Si O O Si O O O O O Si Si Si Si O O O Si O O O Si O O Hf O O Hf O Hf O O O Hf O Hf O O O O Hf O Hf Hf Hf Hf O O O O O O Hf O O O Hf O Hf O O O O Hf O O Hf Hf O O O Hf O O Hf O Hf O O O Hf Hf O O O Hf Hf O O O O Hf O O Ti O Ga O O Ti O O O Ti Ti O O O Ga O O Ti O O Ti O O", "tags": "10111001101101000101001001100010000101111001000010001111001111100101010121112212222122111221211121121122211112112222121221122112211122122111222111111111111111111111111", "positions_angstrom": [[8.049, 2.641, 10.031], [5.072, 6.774, 6.647], [5.717, 4.788, 10.049], [7.8, 4.7, 11.735], [9.47, 8.236, 11.296], [7.881, 7.636, 6.31], [1.552, 8.604, 6.652], [5.754, 9.259, 10.685], [4.272, 5.525, 9.836], [4.148, 9.952, 6.485], [5.327, 1.949, 13.137], [4.505, 7.126, 9.987], [2.979, 3.093, 6.554], [2.272, 0.353, 12.9], [3.766, 5.393, 8.377], [9.77, 1.144, 8.742], [4.413, 2.364, 6.786], [5.308, 9.439, 12.241], [8.202, 1.289, 9.145], [3.234, 4.812, 10.842], [1.189, 4.68, 8.136], [5.832, 3.13, 6.478], [1.379, 2.329, 11.793], [2.469, 7.542, 7.517], [9.342, 5.638, 5.589], [0.318, 7.33, 11.604], [2.73, 1.518, 11.82], [9.357, 4.074, 6.035], [6.7, 7.83, 8.501], [0.802, 9.751, 7.516], [0.858, 6.673, 10.176], [0.252, 5.694, 8.997], [4.373, 0.968, 5.937], [9.897, 6.681, 7.997], [2.63, 5.498, 6.054], [6.784, 6.916, 11.087], [3.447, 0.871, 8.939], [6.683, 1.694, 16.715], [0.424, 9.933, 10.126], [5.176, 5.134, 12.542], [0.043, 6.164, 12.691], [7.42, 2.819, 6.758], [1.883, 1.278, 8.756], [2.476, 5.015, 13.3], [0.444, 3.66, 5.948], [4.423, 2.023, 8.374], [1.805, 4.212, 6.679], [0.62, 0.262, 8.755], [5.116, 0.51, 12.517], [3.784, 10.035, 8.077], [9.432, 7.019, 6.456], [6.34, 7.835, 6.924], [3.875, 8.746, 12.517], [9.772, 4.689, 9.883], [5.983, 7.824, 9.987], [1.372, 8.347, 12.346], [8.34, 2.939, 5.349], [7.462, 1.465, 7.691], [6.359, 8.857, 13.288], [3.506, 0.849, 10.567], [3.643, 4.505, 12.38], [8.893, 3.767, 10.839], [2.47, 9.2, 13.149], [3.541, 6.37, 7.102], [8.438, 3.956, 7.434], [6.644, 2.629, 12.609], [2.795, 9.296, 5.78], [6.369, 5.387, 11.412], [5.598, 9.187, 6.36], [8.178, 10.43, 10.113], [0.24, 7.899, 5.913], [9.504, 9.836, 10.966], [8.062, 2.999, 21.632], [6.118, 4.763, 16.904], [8.242, 6.525, 19.286], [9.231, 8.178, 20.083], [8.061, 10.0, 21.633], [4.223, 1.245, 22.13], [8.734, 2.097, 14.39], [1.558, 6.494, 23.225], [8.105, 1.247, 23.59], [0.09, 6.496, 21.831], [0.089, 2.996, 21.833], [8.299, 3.024, 19.541], [2.852, 4.745, 23.601], [1.558, 2.994, 23.225], [9.6, 4.636, 19.857], [6.729, 4.046, 14.786], [9.05, 1.218, 20.011], [8.105, 4.747, 23.588], [6.812, 2.994, 23.219], [4.014, 8.544, 19.939], [9.475, 4.746, 22.117], [2.788, 2.862, 19.433], [5.559, 4.662, 18.845], [8.4, 9.868, 19.416], [0.412, 1.245, 23.645], [9.37, 10.489, 17.667], [1.63, 9.186, 17.98], [5.666, 1.244, 23.651], [9.213, 2.891, 17.607], [0.925, 3.25, 14.582], [1.558, 9.994, 23.225], [0.411, 4.746, 23.647], [2.812, 6.498, 21.644], [4.303, 2.915, 17.784], [5.449, 1.093, 18.258], [7.203, 4.809, 19.869], [2.717, 10.114, 19.484], [0.088, 9.994, 21.834], [5.074, 1.955, 14.695], [4.111, 1.287, 19.943], [5.336, 9.995, 21.838], [6.812, 6.494, 23.219], [2.853, 1.248, 23.602], [5.665, 8.244, 23.65], [4.928, 8.193, 18.165], [9.475, 1.245, 22.118], [8.126, 8.156, 17.953], [2.81, 2.999, 21.642], [8.063, 6.499, 21.632], [1.566, 7.183, 17.123], [6.163, 6.734, 18.843], [2.853, 8.247, 23.599], [4.224, 8.244, 22.128], [7.548, 7.014, 15.283], [1.519, 10.211, 16.169], [5.665, 4.745, 23.65], [8.104, 8.246, 23.587], [6.488, 10.038, 18.96], [8.664, 1.354, 16.32], [0.058, 1.644, 13.318], [0.411, 8.244, 23.647], [5.336, 2.995, 21.838], [3.689, 4.021, 15.519], [6.812, 9.994, 23.22], [9.476, 8.245, 22.117], [3.497, 7.007, 17.548], [1.544, 3.751, 17.872], [6.398, 2.657, 19.18], [5.337, 6.494, 21.836], [4.223, 4.744, 22.129], [2.81, 10.001, 21.643], [3.938, 4.553, 19.959], [0.71, 5.114, 14.074], [8.691, 5.487, 17.458], [10.348, 4.587, 18.099], [3.988, 10.223, 17.865], [8.045, 9.873, 15.515], [5.269, 3.297, 15.988], [2.358, 1.558, 16.254], [9.528, 3.155, 12.217], [0.44, 6.337, 18.378], [2.116, 3.29, 16.085], [8.013, 3.544, 13.571], [0.257, 8.409, 16.013], [1.226, 5.71, 15.661], [3.889, 2.732, 12.441], [9.15, 8.846, 16.655], [9.692, 0.215, 12.301], [0.05, 0.659, 15.214], [6.745, 8.65, 15.055], [1.604, 1.296, 19.434], [5.476, 8.704, 16.231], [7.778, 5.352, 15.863], [2.45, 9.162, 14.765], [9.117, 4.807, 14.602]]}, "structure_after_r2SCAN": {"cell_angstrom": [10.5, 10.5, 29.0], "elements": "O O O O O O Si O Si Si Si O O O O O Si Si Si O O O O O O Si Si Si O O O Si O O O O Si O O O O Si O O O O Si Si O O Si Si O O Si O O O O O Si Si Si Si O O O Si O O O Si O O Hf O O Hf O Hf O O O Hf O Hf O O O O Hf O Hf Hf Hf Hf O O O O O O Hf O O O Hf O Hf O O O O Hf O O Hf Hf O O O Hf O O Hf O Hf O O O Hf Hf O O O Hf Hf O O O O Hf O O Ti O Ga O O Ti O O O Ti Ti O O O Ga O O Ti O O Ti O O", "tags": "10111001101101000101001001100010000101111001000010001111001111100101010121112212222122111221211121121122211112112222121221122112211122122111222111111111111111111111111", "positions_angstrom": [[8.065, 2.644, 10.006], [5.072, 6.774, 6.647], [5.826, 4.763, 9.973], [7.907, 4.657, 11.719], [9.562, 8.202, 11.346], [7.881, 7.636, 6.31], [1.552, 8.604, 6.652], [5.797, 9.205, 10.682], [4.35, 5.457, 9.816], [4.148, 9.952, 6.485], [5.522, 1.857, 13.114], [4.559, 7.056, 10.021], [2.979, 3.093, 6.554], [2.418, 0.285, 12.88], [3.766, 5.393, 8.377], [9.77, 1.144, 8.742], [4.413, 2.364, 6.786], [5.44, 9.359, 12.262], [8.202, 1.289, 9.145], [3.366, 4.676, 10.819], [1.189, 4.68, 8.136], [5.832, 3.13, 6.478], [1.572, 2.287, 11.766], [2.469, 7.542, 7.517], [9.342, 5.638, 5.589], [0.43, 7.304, 11.635], [2.903, 1.452, 11.832], [9.357, 4.074, 6.035], [6.7, 7.83, 8.501], [0.802, 9.751, 7.516], [0.892, 6.653, 10.167], [0.252, 5.694, 8.997], [4.373, 0.968, 5.937], [9.897, 6.681, 7.997], [2.63, 5.498, 6.054], [6.885, 6.865, 11.038], [3.447, 0.871, 8.939], [7.061, 1.586, 16.568], [0.438, 9.893, 10.091], [5.32, 5.054, 12.487], [0.234, 6.118, 12.711], [7.42, 2.819, 6.758], [1.883, 1.278, 8.756], [2.682, 4.923, 13.306], [0.444, 3.66, 5.948], [4.423, 2.023, 8.374], [1.805, 4.212, 6.679], [0.62, 0.262, 8.755], [5.217, 0.428, 12.505], [3.784, 10.035, 8.077], [9.432, 7.019, 6.456], [6.34, 7.835, 6.924], [4.035, 8.653, 12.615], [9.782, 4.675, 9.837], [6.024, 7.776, 9.995], [1.515, 8.327, 12.328], [8.34, 2.939, 5.349], [7.462, 1.465, 7.691], [6.605, 8.793, 13.195], [3.608, 0.793, 10.54], [3.805, 4.402, 12.355], [8.968, 3.726, 10.813], [2.607, 9.139, 13.198], [3.541, 6.37, 7.102], [8.438, 3.956, 7.434], [6.838, 2.502, 12.545], [2.795, 9.296, 5.78], [6.486, 5.331, 11.354], [5.598, 9.187, 6.36], [8.208, 10.41, 10.105], [0.24, 7.899, 5.913], [9.538, 9.795, 10.962], [8.705, 2.782, 21.56], [6.609, 4.557, 16.871], [8.807, 6.348, 19.278], [9.902, 7.97, 20.009], [8.704, 9.783, 21.561], [4.866, 1.028, 22.058], [8.931, 2.017, 14.346], [2.201, 6.277, 23.153], [8.748, 1.03, 23.518], [0.733, 6.279, 21.759], [0.732, 2.779, 21.761], [8.888, 2.809, 19.479], [3.495, 4.528, 23.529], [2.201, 2.777, 23.153], [10.208, 4.402, 19.781], [6.969, 4.117, 14.657], [9.763, 1.037, 19.923], [8.748, 4.529, 23.516], [7.455, 2.776, 23.147], [4.596, 8.278, 19.862], [10.118, 4.528, 22.045], [3.346, 2.661, 19.386], [6.162, 4.447, 18.833], [9.14, 9.7, 19.344], [1.055, 1.028, 23.573], [10.039, 10.248, 17.434], [2.173, 8.99, 17.933], [6.309, 1.027, 23.579], [9.651, 2.652, 17.495], [1.177, 3.118, 14.528], [2.201, 9.776, 23.153], [1.054, 4.529, 23.575], [3.455, 6.281, 21.572], [4.801, 2.711, 17.735], [6.024, 0.91, 18.2], [7.818, 4.614, 19.834], [3.338, 9.903, 19.428], [0.731, 9.777, 21.762], [5.352, 1.855, 14.672], [4.688, 1.093, 19.872], [5.979, 9.777, 21.766], [7.455, 6.276, 23.146], [3.496, 1.031, 23.53], [6.308, 8.026, 23.578], [5.377, 7.868, 18.069], [10.118, 1.028, 22.046], [8.578, 7.998, 18.003], [3.453, 2.782, 21.57], [8.706, 6.281, 21.56], [2.006, 7.056, 17.059], [6.696, 6.5, 18.771], [3.496, 8.03, 23.527], [4.868, 8.027, 22.056], [8.164, 6.982, 15.332], [1.561, 10.105, 16.273], [6.308, 4.527, 23.578], [8.747, 8.029, 23.515], [7.292, 10.103, 18.894], [9.033, 1.171, 16.227], [0.244, 1.576, 13.247], [1.054, 8.026, 23.575], [5.979, 2.777, 21.766], [3.999, 3.854, 15.544], [7.455, 9.776, 23.148], [10.119, 8.027, 22.045], [3.941, 6.744, 17.439], [2.015, 3.576, 17.82], [6.986, 2.485, 19.095], [5.98, 6.276, 21.764], [4.866, 4.527, 22.057], [3.453, 9.784, 21.571], [4.531, 4.332, 19.903], [0.92, 4.997, 14.077], [9.208, 5.3, 17.382], [10.887, 4.475, 18.037], [4.668, 9.932, 17.871], [8.315, 9.71, 15.528], [5.621, 3.157, 15.996], [2.605, 1.363, 16.226], [9.678, 3.096, 12.126], [0.922, 6.225, 18.356], [2.412, 3.101, 16.01], [8.187, 3.437, 13.521], [0.573, 8.171, 15.997], [1.495, 5.525, 15.659], [4.074, 2.648, 12.445], [9.398, 8.5, 16.503], [9.759, 0.194, 12.266], [0.27, 0.562, 15.05], [7.098, 8.472, 14.931], [2.208, 1.068, 19.307], [5.855, 8.39, 16.09], [8.197, 5.233, 15.842], [2.572, 9.134, 14.802], [9.425, 4.647, 14.557]]}, "run_times": ["melt and quench of 2 cells with the learned potential PET-MAD, 64 runs (167 atoms): 2,525 to 5,817 s each on 4 vCPUs (AMD EPYC, Intel Xeon).", "r²SCAN relaxation, 128 runs (167 atoms): 104 to 1,191 s each on 16 vCPUs (AMD EPYC, Intel Xeon).", "HSE06 single point, 4 runs (167 atoms): 773 to 1,158 s each on 16 vCPUs (Intel Xeon)."]}